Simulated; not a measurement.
{"formula": "Mg5Pd6Sb", "space_group": "Cmmm", "property": "plasma frequency and Fermi velocity", "method": {"name": "r²SCAN", "program": "The DFT code and BoltzTraP2 26.3.1", "known_error": "In our tests on 28 metals, its plasma frequencies missed the measured ones by 13% in the median and were mostly too high, most of all in the magnets Fe and FeSn, at 1.7 and 2.6 times the measured."}, "notes": ["BoltzTraP2 interpolated the bands from 6038 irreducible k-points. The sums over the Fermi surface are at 300 K, without spin–orbit coupling. The plasma frequency is Drude's, unscreened. All electrons are taken to have one mean free path λ, which isn't calculated. Correlations that make electrons heavier are left out."], "values": {"plasma_frequency_eV": 5.44, "rms_fermi_velocity_1e5_m_per_s": 7.14, "resistivity_times_mean_free_path_1e-16_ohm_m2": 12.5, "lowest_plasma_frequency_eV": 5.24, "highest_plasma_frequency_eV": 5.58, "resistivity_times_mean_free_path_along_best_axis_1e-16_ohm_m2": 12.1, "resistivity_times_mean_free_path_along_worst_axis_1e-16_ohm_m2": 12.9}, "structure": {"cell": {"a": 4.529, "b": 13.622, "c": 6.287}, "sites": [["Mg", "2a", 0, 0, 0], ["Mg", "4i", 0, 0.3319, 0], ["Mg", "4j", 0, 0.3305, 0.5], ["Pd", "4l", 0, 0.5, 0.2471], ["Pd", "8n", 0, 0.1667, 0.2508], ["Sb", "2d", 0, 0, 0.5]], "relaxed_in": "r²SCAN", "starting_structure": "a calculated one from the Alexandria database"}, "ground_state": {"method": "r²SCAN", "program": "dft", "energy_above_hull_meV_per_atom": 7, "magnetic_order": "none"}, "notes_on_the_results": {"notes": ["The plasma frequency is 5.58 eV along b, 5.49 along a and 5.24 along c, with a root mean square of 5.44. On their own k-mesh, these sums have 0.36 states per eV and atom at the Fermi level.", "The resistivity times λ is 12.1 × 10⁻¹⁶ Ω m² along a, 12.6 along c and 12.9 along b, with a harmonic mean of 12.5.", "The remaining notes are on the crystal's structure and ground state.", "The crystal's relaxation began in space group P2/m with 12 atoms in the primitive cell, and ended within 0.03 Å of the higher symmetry of space group Cmmm."]}, "run_times": {"this_property": ["r²SCAN single point with band energies, 16 runs (12 atoms, 216 k-points): from 13 s (bands at 123 k-points) to 35 s (bands at 1,007 k-points) on 16 vCPUs (AMD EPYC), summing to 6.1 min.", "BoltzTraP2, band interpolation and Boltzmann transport, 4 runs (12 atoms, 7 bands): from 8 s (123 irreducible k-points) to 23 s (2,183 irreducible k-points) on 4 vCPUs (AMD EPYC), summing to 48 s.", "BoltzTraP2, band interpolation and Boltzmann transport (12 atoms, 7 bands, 6,038 irreducible k-points): 83 s on 32 vCPUs (AMD EPYC).", "Together these used 2.4 vCPU-hours."]}}